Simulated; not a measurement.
{"material": "amorphous SiO₂/largely crystalline HfO₂ with an oxide layer of 50% Gd and 50% Sm", "family": "dipole layers between amorphous silica and largely crystalline hafnia", "design": {"dopant": "Sm", "codopant": "Gd", "share": 50}, "added_cations_1e14_per_cm2": {"Gd": 3.63, "Sm": 3.63}, "method": "Learned potentials made this structure. NEP89 quenched the two films, and PET-MAD relaxed them, and then, with every mass set to 25 u, melted the middle of the stack at 5000 K, held it at 3200 K for 4.5 ps, cooled it to 1400 K in 9 ps and then to 100 K, and relaxed it. r²SCAN in VASP at 420 eV (PAW, Γ point, dipole correction) then relaxed it for up to 12 steps, towards 0.12 eV/Å. Atoms tagged 0 stayed where the potentials put them, and those tagged 2 moved as one body. A threshold shift is the vacuum step of a blank, which is the same stack with a layer of HfO₂, less this stack's. The learned potential is poor for open 4f shells, so it melted Y in place of Gd, and only the DFT relaxation tells the two apart. There Gd is trivalent, with its 4f electrons held in the core, so their levels are left out of the gap. The learned potential is poor for open 4f shells, so it melted Y in place of Sm, and only the DFT relaxation tells the two apart. There Sm is trivalent, with its 4f electrons held in the core, so their levels are left out of the gap. Our DFT code has no PAW file of Eu, Gd or Yb with 4f in the core, so VASP calculated these cells. The undoped ones are our DFT code's.", "check_against_measurements": "This method missed its check: for six elements, differences between mean shifts were 0.32 V off, where 0.25 was allowed and predicting no change gives 0.44. That supports a large change's direction, and not its size. The other quantities are unchecked. Measured with Gd alone, in other stacks: about −0.35 V from a cap of unknown dose, though +0.11 V without the gate's silicon overlayer (Caraveo-Frescas et al., Applied Physics Letters, 2012). No measured shift was compared for Sm.", "limits": "There is no silicon channel, gate metal or fixed charge, and the layer was put at the interface by hand. The potentials have no explicit long-range electrostatics. PET-MAD's energies favour large dipoles more than r²SCAN's do, so it probably exaggerates differences between layers. The slab's free faces can set its gap. The melt's height is fixed by an assumed volume for each oxide, which the added thickness mostly repeats.", "note": "This is one small glass. Its step scatters from glass to glass by 0.6 to 1.2 V, depending on the layer, so only the mean of many is a prediction. A state's shares are of its weight inside VASP's PAW spheres, and another division would give other shares.", "caution": "Some of these results are doubtful; see the notes after them.", "zero_of_the_shifts": "The blank only adds HfO₂ to HfO₂, which should shift nothing, yet its vacuum step lies 0.26 ± 0.05 V from that of the stack with no layer, for an unknown cause. So the zero of these shifts is unsure by about that much, and those from the blank were mostly more negative than the measured ones.", "threshold_shift_of_all_cells_V": {"mean": -0.564, "standard_error": 0.083, "cells": 127, "mean_from_the_stack_with_no_layer": -0.296}, "r2SCAN": {"vacuum_step_hafnia_less_silica_eV": -2.737, "slab_gap_eV": 3.196, "highest_filled_state_shares": {"Si": 0.0, "O": 0.96, "Hf": 0.01, "Sm": 0.01, "Gd": 0.02}, "lowest_empty_state_shares": {"Si": 0.0, "O": 0.14, "Hf": 0.85, "Sm": 0.0, "Gd": 0.0}, "threshold_shift_V": 1.137, "largest_force_left_eV_per_angstrom": 0.17, "dopants": {"Gd": {"effective_coordination_number": 5.34, "oxygen_bond_angstrom": 2.311, "share_of_its_oxygens_on_Si": 0.32, "share_of_its_oxygens_on_Hf": 0.79}, "Sm": {"effective_coordination_number": 6.12, "oxygen_bond_angstrom": 2.392, "share_of_its_oxygens_on_Si": 0.26, "share_of_its_oxygens_on_Hf": 0.83}}, "Si_O_Si_bridges": 41, "oxygens_on_one_Si": 14, "O_O_bonds": 0}, "structure_from_the_learned_potentials": {"cell_angstrom": [10.5, 10.5, 29.0], "elements": "Si Si Si Si O Si O O O O O O O O Si O Si O O O O Si Si O Si O Si Si O Si O Si O O Si O O Si Si O Si O O O Si O Si O O O O O O O O Si O O O Si O O O O O O Si O O O Si O O O O Hf Hf Hf O O Hf O Hf O Hf O O Hf O O Hf Hf O O Hf Hf O O Hf Hf O O O O Hf O O Hf O Hf O O Hf O O O O O O O Hf O O O O Hf Hf O O O O O Hf Hf O O O O O O O O Hf Hf O Sm O O O Gd Gd O O O O Sm O O Gd Sm O Gd Sm O", "tags": "10110101010010101001100110010000001010010001110011011111001011010101111012222222211112211112212111111122111221212121221211121121221112221212222211111111111111111111", "positions_angstrom": [[8.482, 8.741, 11.219], [0.029, 0.477, 6.064], [3.845, 2.073, 11.488], [1.353, 1.209, 9.774], [0.359, 4.674, 5.425], [9.335, 2.96, 10.811], [9.82, 3.483, 7.447], [0.875, 9.115, 16.519], [0.684, 6.24, 7.635], [9.751, 8.934, 12.226], [0.181, 1.954, 5.413], [3.672, 9.9, 7.716], [8.485, 7.144, 10.809], [10.15, 7.222, 5.436], [3.973, 4.257, 9.2], [7.643, 7.976, 5.514], [9.419, 5.968, 10.17], [6.54, 6.491, 7.312], [8.519, 3.264, 5.144], [7.185, 9.265, 12.049], [0.426, 3.906, 17.278], [5.299, 6.483, 8.324], [2.772, 0.63, 7.115], [5.276, 1.37, 11.371], [8.547, 3.415, 15.003], [7.267, 3.893, 7.366], [9.726, 9.904, 8.585], [1.609, 6.368, 8.963], [4.418, 3.445, 7.816], [9.18, 8.419, 5.941], [9.658, 9.838, 5.265], [4.358, 3.107, 6.245], [4.987, 6.878, 5.233], [2.139, 1.494, 8.343], [0.739, 7.726, 15.739], [1.559, 10.446, 6.273], [9.765, 4.253, 14.355], [0.732, 6.16, 6.005], [6.57, 6.749, 5.724], [5.112, 7.988, 8.872], [3.713, 6.039, 5.896], [9.44, 8.628, 7.56], [3.912, 6.239, 7.5], [3.706, 2.452, 13.117], [3.702, 8.795, 8.903], [3.677, 9.62, 10.272], [8.556, 4.02, 8.321], [9.779, 0.637, 7.509], [7.019, 3.277, 14.449], [0.59, 10.41, 13.991], [2.232, 6.563, 5.503], [0.23, 2.305, 10.217], [5.22, 5.32, 9.426], [1.808, 8.993, 11.988], [8.297, 3.015, 9.542], [0.612, 9.085, 13.057], [7.074, 5.351, 5.073], [8.817, 5.601, 8.644], [8.675, 2.113, 11.984], [9.993, 3.36, 5.836], [0.457, 6.504, 10.1], [3.906, 3.407, 10.554], [3.708, 4.437, 5.548], [0.61, 10.254, 9.458], [3.584, 1.677, 6.156], [4.082, 9.848, 12.944], [7.146, 3.866, 5.742], [2.516, 5.025, 9.185], [2.47, 1.293, 10.983], [8.672, 9.637, 9.82], [3.393, 8.993, 11.718], [5.812, 2.971, 5.512], [0.855, 0.346, 20.325], [0.724, 6.605, 23.874], [7.727, 6.604, 23.867], [4.227, 10.486, 22.396], [5.976, 2.65, 23.497], [7.726, 10.488, 22.398], [5.976, 4.121, 22.104], [9.479, 6.649, 21.911], [9.476, 2.65, 23.503], [9.059, 1.946, 15.448], [5.72, 8.151, 19.388], [0.307, 5.406, 20.142], [5.125, 8.116, 13.671], [5.978, 6.648, 21.911], [9.477, 4.121, 22.113], [6.152, 1.049, 19.459], [2.593, 3.913, 18.834], [4.202, 5.326, 20.379], [10.274, 0.391, 15.806], [7.727, 5.236, 22.394], [7.722, 3.798, 23.924], [9.025, 6.129, 18.243], [0.727, 5.238, 22.399], [5.969, 4.716, 19.76], [5.586, 2.955, 18.937], [1.878, 6.683, 16.343], [9.526, 4.227, 18.785], [2.088, 2.389, 20.045], [0.209, 2.834, 19.826], [6.7, 7.817, 15.016], [2.473, 1.401, 21.914], [2.475, 9.374, 22.113], [9.527, 1.146, 19.643], [7.644, 8.091, 19.894], [5.987, 6.21, 18.536], [0.724, 10.488, 22.4], [5.978, 1.398, 21.914], [2.516, 2.831, 16.986], [2.473, 6.652, 21.916], [6.434, 0.703, 17.544], [4.226, 5.236, 22.395], [8.63, 9.743, 15.849], [4.228, 6.603, 23.869], [2.44, 7.765, 8.944], [9.475, 9.372, 22.108], [4.227, 3.795, 23.922], [4.895, 10.1, 19.926], [5.977, 9.37, 22.107], [6.704, 9.719, 15.986], [7.794, 0.26, 20.253], [8.312, 2.616, 18.886], [0.726, 1.355, 23.874], [7.879, 5.046, 20.302], [9.403, 7.161, 19.892], [2.476, 2.65, 23.499], [4.272, 2.471, 16.031], [7.725, 9.046, 23.924], [0.723, 9.048, 23.925], [0.641, 8.016, 19.455], [2.38, 4.213, 15.426], [0.548, 5.004, 15.666], [2.475, 7.9, 23.501], [4.227, 9.045, 23.923], [0.726, 3.798, 23.927], [2.703, 1.315, 18.563], [7.726, 1.355, 23.873], [3.6, 7.791, 18.683], [4.226, 1.353, 23.868], [2.476, 4.122, 22.11], [9.476, 1.401, 21.917], [5.977, 7.898, 23.497], [9.475, 7.899, 23.497], [10.251, 0.458, 17.949], [4.412, 4.279, 14.438], [4.201, 7.611, 11.94], [4.334, 9.014, 15.421], [1.748, 1.31, 16.007], [6.939, 0.957, 12.551], [3.639, 0.671, 14.627], [8.255, 4.209, 16.502], [6.11, 8.459, 17.52], [4.286, 6.464, 14.363], [0.929, 7.87, 14.132], [6.364, 2.812, 16.67], [9.925, 6.744, 15.858], [6.022, 0.511, 14.624], [4.229, 7.082, 16.534], [1.637, 9.732, 18.531], [5.542, 5.032, 16.248], [2.311, 6.236, 19.56], [7.506, 6.342, 16.569], [9.508, 4.595, 11.07]]}, "structure_after_r2SCAN": {"cell_angstrom": [10.5, 10.5, 29.0], "elements": "Si Si Si Si O Si O O O O O O O O Si O Si O O O O Si Si O Si O Si Si O Si O Si O O Si O O Si Si O Si O O O Si O Si O O O O O O O O Si O O O Si O O O O O O Si O O O Si O O O O Hf Hf Hf O O Hf O Hf O Hf O O Hf O O Hf Hf O O Hf Hf O O Hf Hf O O O O Hf O O Hf O Hf O O Hf O O O O O O O Hf O O O O Hf Hf O O O O O Hf Hf O O O O O O O O Hf Hf O Sm O O O Gd Gd O O O O Sm O O Gd Sm O Gd Sm O", "tags": "10110101010010101001100110010000001010010001110011011111001011010101111012222222211112211112212111111122111221212121221211121121221112221212222211111111111111111111", "positions_angstrom": [[8.429, 8.692, 11.156], [0.029, 0.477, 6.064], [3.909, 1.967, 11.367], [1.361, 1.194, 9.757], [0.359, 4.674, 5.425], [9.398, 2.969, 10.793], [9.82, 3.483, 7.447], [0.985, 8.887, 16.228], [0.684, 6.24, 7.635], [9.702, 8.994, 12.126], [0.181, 1.954, 5.413], [3.672, 9.9, 7.716], [8.474, 7.099, 10.793], [10.15, 7.222, 5.436], [3.978, 4.253, 9.194], [7.643, 7.976, 5.514], [9.444, 5.957, 10.148], [6.54, 6.491, 7.312], [8.519, 3.264, 5.144], [7.086, 9.096, 12.015], [0.594, 3.74, 16.989], [5.299, 6.483, 8.324], [2.772, 0.63, 7.115], [5.378, 1.341, 11.197], [8.709, 3.203, 14.644], [7.267, 3.893, 7.366], [9.726, 9.904, 8.585], [1.62, 6.372, 8.954], [4.418, 3.445, 7.816], [9.18, 8.419, 5.941], [9.658, 9.838, 5.265], [4.358, 3.107, 6.245], [4.987, 6.878, 5.233], [2.139, 1.494, 8.343], [0.823, 7.511, 15.426], [1.559, 10.446, 6.273], [9.993, 3.977, 14.045], [0.732, 6.16, 6.005], [6.57, 6.749, 5.724], [5.136, 7.992, 8.856], [3.713, 6.039, 5.896], [9.44, 8.628, 7.56], [3.912, 6.239, 7.5], [3.8, 2.224, 13.006], [3.723, 8.786, 8.864], [3.708, 9.659, 10.196], [8.556, 4.02, 8.321], [9.779, 0.637, 7.509], [7.161, 3.134, 14.065], [0.756, 10.285, 13.831], [2.232, 6.563, 5.503], [0.28, 2.32, 10.199], [5.224, 5.319, 9.432], [1.823, 8.9, 11.791], [8.326, 3.018, 9.554], [0.631, 9.003, 12.854], [7.074, 5.351, 5.073], [8.817, 5.601, 8.644], [8.781, 2.106, 11.981], [9.993, 3.36, 5.836], [0.464, 6.53, 10.09], [3.92, 3.376, 10.541], [3.708, 4.437, 5.548], [0.587, 10.25, 9.473], [3.584, 1.677, 6.156], [4.163, 9.719, 12.792], [7.146, 3.866, 5.742], [2.523, 5.03, 9.206], [2.496, 1.239, 10.938], [8.619, 9.629, 9.795], [3.41, 8.917, 11.574], [5.812, 2.971, 5.512], [0.946, 0.066, 20.055], [0.833, 6.258, 23.579], [7.836, 6.258, 23.572], [4.336, 10.139, 22.102], [6.085, 2.304, 23.202], [7.835, 10.141, 22.103], [6.085, 3.774, 21.809], [9.587, 6.303, 21.616], [9.584, 2.303, 23.209], [9.083, 1.696, 15.136], [5.863, 7.81, 19.09], [0.405, 5.09, 19.882], [5.345, 8.022, 13.292], [6.086, 6.302, 21.616], [9.586, 3.774, 21.818], [6.174, 0.714, 19.269], [2.676, 3.633, 18.63], [4.318, 4.969, 20.119], [10.344, 0.184, 15.612], [7.836, 4.889, 22.099], [7.831, 3.451, 23.629], [9.162, 5.827, 18.003], [0.836, 4.891, 22.105], [6.087, 4.382, 19.501], [5.707, 2.61, 18.736], [2.033, 6.5, 15.923], [9.668, 3.932, 18.463], [2.166, 2.078, 19.795], [0.297, 2.532, 19.521], [6.875, 7.673, 14.662], [2.582, 1.054, 21.619], [2.584, 9.027, 21.818], [9.611, 0.865, 19.342], [7.768, 7.777, 19.635], [6.068, 5.921, 18.358], [0.833, 10.141, 22.105], [6.087, 1.051, 21.619], [2.649, 2.652, 16.773], [2.581, 6.305, 21.621], [6.52, 0.285, 17.402], [4.335, 4.89, 22.1], [8.729, 9.523, 15.621], [4.337, 6.256, 23.575], [2.456, 7.766, 8.936], [9.584, 9.026, 21.813], [4.336, 3.449, 23.627], [4.895, 9.789, 19.752], [6.086, 9.023, 21.812], [6.785, 9.466, 15.753], [7.876, -0.005, 19.99], [8.455, 2.323, 18.478], [0.834, 1.009, 23.58], [7.99, 4.692, 20.031], [9.539, 6.847, 19.629], [2.585, 2.303, 23.205], [4.389, 2.257, 15.882], [7.834, 8.7, 23.63], [0.832, 8.701, 23.63], [0.757, 7.707, 19.218], [2.582, 4.024, 15.212], [0.742, 4.782, 15.348], [2.584, 7.554, 23.206], [4.336, 8.698, 23.629], [0.835, 3.451, 23.632], [2.864, 1.078, 18.327], [7.835, 1.008, 23.578], [3.707, 7.547, 18.387], [4.334, 1.007, 23.574], [2.585, 3.776, 21.816], [9.584, 1.054, 21.622], [6.085, 7.552, 23.202], [9.584, 7.552, 23.202], [10.346, 0.183, 17.688], [4.694, 4.118, 14.114], [4.236, 7.537, 11.677], [4.627, 8.876, 15.162], [1.805, 1.145, 15.855], [7.004, 0.961, 12.484], [3.659, 0.504, 14.505], [8.436, 3.964, 16.146], [6.28, 8.103, 17.228], [4.535, 6.343, 13.993], [0.864, 7.697, 13.821], [6.611, 2.366, 16.37], [10.067, 6.474, 15.62], [6.194, 0.523, 14.617], [4.382, 6.866, 16.17], [1.902, 9.401, 18.272], [5.703, 4.885, 15.979], [2.44, 5.918, 19.276], [7.679, 6.151, 16.241], [9.552, 4.598, 11.062]]}, "notes_on_the_results": {"known_limit": "Where our DFT code holds a lanthanide's 4f shell in the core, it uses pslibrary's PAW files with an added f projector. That projector was set by agreement with VASP, so a repeat in VASP isn't wholly independent. "}, "run_times": ["melt and quench of 2 cells with the learned potential PET-MAD, 64 runs (164 atoms): 3,923 to 6,856 s each on 4 vCPUs (AMD EPYC).", "r²SCAN relaxation in VASP, 127 runs (164 atoms): 1,276 to 7,498 s each on 16 vCPUs (AMD EPYC, Intel Xeon).", "HSE06 single point in VASP, 4 runs (164 atoms): 1,474 to 2,266 s each on 16 vCPUs (AMD EPYC)."]}